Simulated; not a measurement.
{"formula": "Ca2AgAl2", "space_group": "C2/m", "property": "relaxed structure and formation energy", "method": {"name": "r²SCAN", "program": "dft", "known_error": "On alloys and other crystals with few anions or none in our tests, it missed measured formation enthalpies by 0.05 eV per atom and volumes by 1.5% on average. Its competing phases and elements may have used any of our builds. Put on one zero, their energies agreed within 0.13 meV per atom in nine of ten, but about one magnetic run in fifty ended in another state."}, "notes": ["A learned potential took the relaxation's first steps, and DFT finished it. No distortion of lower symmetry was looked for, except any that an order of spins or orbitals brings, so the crystal may be unstable against one.", "The hull is built from a list of measured and predicted phases of these elements, in the same method. Most of those were relaxed by a learned potential and then loosely by DFT, which in a few left the potential's cell as it was.", "In our tests the cohesive energies of 22 transition metals missed by 0.4 eV per atom on average, and a compound carries its elements' errors in proportion.", "The states at the Fermi level are averaged over about 0.1 eV.", "A label such as Ca1 counts that element's sites, in the structure's order.", "The formation energy is relative to fcc Ca, fcc Ag and fcc Al.", "Our list of phases has no other structure of this formula, so none was compared."], "structure": {"cell": {"a": 10.817, "b": 4.66, "c": 11.17, "beta": 118.44}, "sites": [["Ca", "4i", 0.0065, 0, 0.3283], ["Ca", "4i", 0.193, 0, 0.1094], ["Ag", "4i", 0.2749, 0, 0.6465], ["Al", "4i", 0.3569, 0, 0.4428], ["Al", "4i", 0.4935, 0, 0.1138]], "relaxed_in": "r²SCAN", "before_relaxation": {"source": "a calculated one from the Alexandria database", "space_group": "C2/m", "cell": {"a": 10.89, "b": 4.664, "c": 11.134, "beta": 118.05}, "sites": [["Ca", "4i", 0.0055, 0, 0.3274], ["Ca", "4i", 0.1924, 0, 0.1081], ["Ag", "4i", 0.2753, 0, 0.6473], ["Al", "4i", 0.3581, 0, 0.4424], ["Al", "4i", 0.4914, 0, 0.114]]}}, "values": {"formation_energy_eV_per_atom": -0.28, "energy_above_hull_meV_per_atom": 62, "cohesive_energy_eV_per_atom": 3.12, "band_gap_eV": 0.0, "states_at_fermi_level_per_eV_per_atom": 0.61, "unenhanced_sommerfeld_coefficient_mJ_per_K2_per_mol_of_atoms": 1.45, "density_g_per_cm3": 3.25, "volume_Å3_per_atom": 24.76, "magnetic_order": "none", "dimensions_of_bonding": 3, "is_polar": false, "nearest_neighbours_Å": {"Al–Al": 2.61, "Ag–Al": 2.66, "Ca–Ag": 3.19, "Ca–Al": 3.19}, "neighbours": {"Ca1": "4 Ag (1 at 3.19, 2 at 3.23 and 1 at 3.35 Å), 7 Al at 3.25 to 3.41 Å and 4 Ca (1 at 3.84, 2 at 3.87 and 1 at 3.90 Å)", "Ca2": "6 Al at 3.19 to 3.30 Å, 2 Ag at 3.48 Å and 6 Ca at 3.70 to 3.97 Å", "Ag": "4 Al (1 at 2.66, 2 at 2.67 and 1 at 2.81 Å) and 6 Ca at 3.19 to 3.48 Å", "Al1": "3 Ag (2 at 2.67 and 1 at 2.81 Å), 1 Al at 2.73 Å and 6 Ca at 3.25 to 3.41 Å", "Al2": "1 Al at 2.61 Å, 1 Ag at 2.66 Å (Al–Al–Ag 121°) and 7 Ca (2 at 3.19, 1 at 3.23 and 4 at 3.30 Å)"}, "shortest_distances_of_other_pairs_Å": {"Ag–Ag": 3.84}, "lowest_mixture_of_other_formulas": [{"formula": "Ca2AgAl3", "space_group": "P6_3/mmc", "share_of_atoms": 0.686, "formation_energy_eV_per_atom": -0.367, "structure_is_from": "Alexandria"}, {"formula": "Ca5Ag3", "space_group": "I4/mcm", "share_of_atoms": 0.229, "formation_energy_eV_per_atom": -0.257, "structure_is_from": "the Materials Project"}, {"formula": "CaAl2", "space_group": "Fd-3m", "share_of_atoms": 0.086, "formation_energy_eV_per_atom": -0.363, "structure_is_from": "the Materials Project"}], "energy_above_that_mixture_meV_per_atom": 62}, "notes_on_the_results": {"notes": ["No moments survive from a start with parallel spins."]}, "run_times": {"relaxation_and_ground_state": ["The learned potential PET-MAD, first guess at the structure, which DFT may not use (10 atoms): 13 s on 4 vCPUs (Intel Xeon).", "r²SCAN single point, 2 runs (10 atoms): 17 s (128 k-points, light settings) and 38 s (50 k-points, spin-polarised) on 4 vCPUs (Intel Xeon).", "r²SCAN single point, 2 runs (10 atoms): 7 s (450 k-points) and 19 s (128 k-points, spin-polarised, light settings) on 16 vCPUs.", "r²SCAN relaxation (10 atoms, 192 k-points, 5 steps): 8 s on 16 vCPUs (AMD EPYC).", "r²SCAN single point with band energies (10 atoms, 240 k-points, bands at 278 k-points): 16 s on 16 vCPUs (AMD EPYC).", "Together these used 18 vCPU-minutes."]}}